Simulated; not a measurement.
{"formula": "BiSF", "space_group": "P6_3/mmc", "property": "Bader charges", "method": {"name": "r²SCAN, with Bader's analysis of the density", "program": "our DFT code", "known_error": "In our tests on over 100 crystals, our DFT code's and VASP's mean charges of an element differed by 0.01 e in the median, and by about 0.3 e at most, in perchlorates, where our DFT code's match a calculation with all the electrons."}, "notes": ["Sites are numbered by element in the order of the structure's list, and are given only where an element's atoms differ by 0.05 e or more.", "A Bader charge is not an oxidation state: in a salt it's usually smaller, and in an alloy it also counts how the atoms share the space.", "Our own script averages the atoms' charges, and gives any maximum of the density on a bond between two like atoms of a non-metal or metalloid to those atoms.", "The values leave out spin–orbit coupling.", "The remaining notes are on the crystal's structure and ground state.", "Without spin–orbit coupling, the gap in r²SCAN of a compound of Pb, Bi or Po can be far wider than the real one, as it is in PbTe and Bi₂Te₃.", "With spin–orbit coupling a gap in r²SCAN is usually too narrow, so it needn't be nearer the real one than the gap without."], "structure": {"cell": {"a": 4.189, "c": 17.133}, "sites": [["Bi", "2a", 0, 0, 0], ["Bi", "2c", "1/3", "2/3", 0.25], ["S", "4f", "1/3", "2/3", 0.0865], ["F", "2b", 0, 0, 0.25], ["F", "2d", "1/3", "2/3", 0.75]], "relaxed_in": "r²SCAN", "starting_structure": "a calculated one, made by putting other elements into a structure from the Materials Project or the Crystallography Open Database and relaxing it with the learned potential PET-OMat"}, "values": {"mean_charges_e": {"Bi": 1.73, "S": -0.95, "F": -0.78}, "charges_of_unlike_sites_e": {"Bi1": 1.42, "Bi2": 2.03}, "mean_basin_volumes_Å3": {"Bi": 20.3, "S": 31.0, "F": 13.8}}, "ground_state": {"method": "r²SCAN", "program": "our DFT code", "energy_above_hull_meV_per_atom": 37, "magnetic_order": "none"}, "run_times": {"this_property": ["Our DFT code, r²SCAN single point with Bader charges (12 atoms, 243 k-points): 11 s on 4 vCPUs (AMD EPYC)."]}}